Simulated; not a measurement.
{"formula": "RbNa2LiCl4", "space_group": "Cmcm", "property": "spin–orbit splittings at the band edges", "method": {"name": "r²SCAN with spin–orbit coupling", "program": "dft", "known_error": "In our tests on 11 semiconductors with no atom heavier than tellurium, r²SCAN's split-off energies were typically 5% under the measured ones (in Carrier and Wei, arXiv:cond-mat/0403409), while its gaps are usually too narrow, and its spin splittings have had only one test against measurement (Sakano et al., arXiv:1205.3005)."}, "notes": ["The bands, and so the gap, were made self-consistent with spin–orbit coupling, with no atom moved.", "The crystal has an inversion, which with time reversal keeps every level twofold, so no band's spins are split.", "The remaining notes are on the crystal's structure and ground state.", "The gap of a halide in r²SCAN+rVV10 is typically 25 to 35% too narrow, by our tests."], "values": {"r²SCAN_gap_without_the_coupling_eV": 5.95, "r²SCAN_gap_with_the_coupling_eV": 5.93, "valence_top_at": "Γ", "conduction_bottom_at": "Γ", "valence_spin_splitting_meV": 0, "valence_spin_splitting_coefficient_α_eV_Å": 0, "conduction_spin_splitting_meV": 0, "conduction_spin_splitting_coefficient_α_eV_Å": 0}, "structure": {"cell": {"a": 4.046, "b": 13.844, "c": 13.709}, "sites": [["Rb", "4c", 0, 0.1109, 0.25], ["Na", "8f", 0, 0.3704, 0.0477], ["Li", "4c", 0, 0.84, 0.25], ["Cl", "4a", 0, 0, 0], ["Cl", "4c", 0, 0.4273, 0.25], ["Cl", "8f", 0, 0.2578, 0.6153]], "relaxed_in": "r²SCAN+rVV10", "starting_structure": "a calculated one from the Alexandria database"}, "ground_state": {"method": "r²SCAN+rVV10", "program": "dft", "energy_above_hull_meV_per_atom": 13, "magnetic_order": "none"}, "notes_on_the_results": {"notes": ["Without the coupling, neither edge is a threefold level that lies clear of the other bands, so no split-off energy is given."]}, "run_times": {"this_property": ["r²SCAN single point, 2 runs (16 atoms): 13 s (24 k-points) and 22 s (96 k-points) on 4 vCPUs (Intel Xeon).", "r²SCAN single point with band energies (16 atoms, 24 k-points, bands at 60 k-points): 5 s on 16 vCPUs (AMD EPYC).", "r²SCAN single point with band energies (16 atoms, 24 k-points, bands at 5 k-points): 13 s on 4 vCPUs (Intel Xeon).", "r²SCAN+SOC single point with band energies (16 atoms, 24 k-points, with a search for the band edges over many further k-points): 12 s on 16 vCPUs (Intel Xeon).", "Together these used 7.7 vCPU-minutes."]}}